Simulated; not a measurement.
{"formula": "Cs4Ag3CaF12", "space_group": "Im-3m", "property": "relaxed structure and formation energy", "method": {"name": "r²SCAN", "program": "dft", "known_error": "On oxides and halides in our tests, it missed measured formation enthalpies by 0.07 eV per atom and volumes by 1% on average. Its competing phases and elements may have used any of our builds. Put on one zero, their energies agreed within 0.13 meV per atom in nine of ten, but about one magnetic run in fifty ended in another state."}, "notes": ["A learned potential took the relaxation's first steps, and DFT finished it. No distortion of lower symmetry was looked for, except any that an order of spins or orbitals brings, so the crystal may be unstable against one.", "The hull is built from a list of measured and predicted phases of these elements, in the same method. Most of those were relaxed by a learned potential and then loosely by DFT, which in a few left the potential's cell as it was.", "In our tests the cohesive energies of 22 transition metals missed by 0.4 eV per atom on average, and a compound carries its elements' errors in proportion.", "The states at the Fermi level are averaged over about 0.1 eV.", "A label such as F1 counts that element's sites, in the structure's order.", "The formation energy is relative to bcc Cs, fcc Ag, fcc Ca and F₂ molecules.", "Our list of phases has no other structure of this formula, so none was compared.", "Without a U, r²SCAN can turn an insulating oxide or halide with moments into a metal.", "r²SCAN can give a metal moments that are too large, or that the real one lacks, and can choose the wrong order."], "structure": {"cell": {"a": 8.91}, "sites": [["Cs", "8c", 0.25, 0.25, 0.25], ["Ag", "6b", 0, 0.5, 0.5], ["Ca", "2a", 0, 0, 0], ["F", "12d", 0.25, 0, 0.5], ["F", "12e", 0.2517, 0, 0]], "relaxed_in": "r²SCAN", "before_relaxation": {"source": "a calculated one from the Alexandria database", "space_group": "Im-3m", "cell": {"a": 9.05}, "sites": [["Cs", "8c", 0.25, 0.25, 0.25], ["Ag", "6b", 0, 0.5, 0.5], ["Ca", "2a", 0, 0, 0], ["F", "12d", 0.25, 0, 0.5], ["F", "12e", 0.2501, 0, 0]]}}, "values": {"formation_energy_eV_per_atom": -2.469, "energy_above_hull_meV_per_atom": 30, "cohesive_energy_eV_per_atom": 3.67, "band_gap_eV": 0.0, "states_at_fermi_level_per_eV_per_atom": 0.13, "unenhanced_sommerfeld_coefficient_mJ_per_K2_per_mol_of_atoms": 0.31, "density_g_per_cm3": 5.27, "volume_Å3_per_atom": 17.69, "magnetic_order": "antiferromagnetic", "kind_of_order_is_decided_in_this_method": true, "net_moment_μB_per_formula_unit": 0.0, "dimensions_of_bonding": 3, "is_polar": false, "nearest_neighbours_Å": {"Ag–F": 2.21, "Ca–F": 2.24, "Cs–F": 3.15}, "neighbours": {"Cs": "12 F at 3.15 Å [CsF₁₂ cuboctahedron]", "Ag": "6 F (2 at 2.21 and 4 at 2.23 Å) [AgF₆ octahedron]", "Ca": "6 F at 2.24 Å [CaF₆ octahedron]", "F1": "2 Ag at 2.23 Å (180° apart) and 4 Cs at 3.15 Å", "F2": "1 Ag at 2.21 Å, 1 Ca at 2.24 Å and 4 Cs at 3.15 Å"}, "shortest_distances_of_other_pairs_Å": {"Cs–Ag": 3.86, "Cs–Ca": 3.86}, "lowest_mixture_of_other_formulas": [{"formula": "CsAgF3", "space_group": "I4/mcm", "share_of_atoms": 0.75, "formation_energy_eV_per_atom": -2.085, "structure_is_from": "the Materials Project"}, {"formula": "CsCaF3", "space_group": "Pm-3m", "share_of_atoms": 0.25, "formation_energy_eV_per_atom": -3.74, "structure_is_from": "the Materials Project"}], "energy_above_that_mixture_meV_per_atom": 30}, "notes_on_the_results": {"notes": ["Through its 6 F, Ag shares corners with 4 Ag (Ag–F–Ag 180°) and 2 Ca. Through its 6 F, Ca shares corners with 6 Ag. That count leaves out Cs.", "In its magnetic order, a distortion strains the crystal by up to 1.8% and shifts atoms by up to 0.07 Å, which is averaged out in the structure that is given. Before that averaging, 1/3 of Ag has 6 F (4 at 2.22 and 2 at 2.32 Å) and 2/3 has 6 F (2 at 2.16, 2 at 2.19 and 2 at 2.27 Å).", "Its Fermi level lies about 0.8 eV below a gap of about 3.8 eV, with 6 holes between them for every 40 atoms."]}, "run_times": {"relaxation_and_ground_state": ["The learned potential PET-MAD, first guess at the structure, which DFT may not use (20 atoms): 9 s on 4 vCPUs (AMD EPYC).", "r²SCAN single point, 5 runs (20 atoms): from 11 s (5×5×5 k-mesh, light settings) to 29 s (108 k-points, spin-polarised, light settings) on 4 vCPUs (Intel Xeon), summing to 1.8 min.", "r²SCAN single point, 8 runs (spin-polarised): from 11 s (20 atoms, 7×7×7 k-mesh) to 2.5 min (40 atoms, 128 k-points) on 16 vCPUs (Intel Xeon), summing to 6.5 min.", "r²SCAN relaxation, 3 runs (spin-polarised): from 16 s (20 atoms, 5×5×5 k-mesh, 4 steps) to 3.1 min (40 atoms, 63 k-points, 10 steps) on 16 vCPUs (Intel Xeon), summing to 6.1 min.", "r²SCAN single point with band energies (40 atoms, 128 k-points, bands at 83 k-points, spin-polarised): 6.0 min on 16 vCPUs (Intel Xeon).", "Together these used 5.1 vCPU-hours."]}}